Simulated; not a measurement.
{"formula": "La6BiSe5", "space_group": "C2/m", "property": "relaxed structure and formation energy", "method": {"name": "r²SCAN+rVV10", "program": "dft"}, "notes": ["A learned potential took the relaxation's first steps, and DFT finished it. No distortion of lower symmetry was looked for, except any that an order of spins or orbitals brings, so the crystal may be unstable against one.", "The values with spin–orbit coupling rest on a further run, with no atom moved. All the others leave it out.", "The hull is built from a list of measured and predicted phases of these elements, in the same method. Most of those were relaxed by a learned potential and then loosely by DFT, which in a few left the potential's cell as it was.", "Without spin–orbit coupling, which lowers free atoms of Tl, Pb, Bi and Po, the cohesive energy is too high.", "The states at the Fermi level are averaged over about 0.1 eV.", "A label such as La1 counts that element's sites, in the structure's order.", "The formation energy is relative to double hcp La, rhombohedral Bi and trigonal Se.", "Our list of phases has no other structure of this formula, so none was compared."], "structure": {"cell": {"a": 7.56, "b": 13.114, "c": 7.568, "beta": 109.6}, "sites": [["La", "4i", 0.2592, 0, 0.7427], ["La", "8j", 0.2409, 0.3275, 0.7396], ["Bi", "2a", 0, 0, 0], ["Se", "2d", 0, 0.5, 0.5], ["Se", "4g", 0, 0.3324, 0], ["Se", "4h", 0, 0.1612, 0.5]], "relaxed_in": "r²SCAN+rVV10", "before_relaxation": {"source": "a calculated one from the Alexandria database", "space_group": "C2/m", "cell": {"a": 7.584, "b": 13.143, "c": 7.605, "beta": 109.49}, "sites": [["La", "4i", 0.2602, 0, 0.7428], ["La", "8j", 0.2404, 0.3273, 0.7392], ["Bi", "2a", 0, 0, 0], ["Se", "2d", 0, 0.5, 0.5], ["Se", "4g", 0, 0.3324, 0], ["Se", "4h", 0, 0.1609, 0.5]]}}, "values": {"formation_energy_eV_per_atom": -2.094, "energy_above_hull_meV_per_atom": 19, "cohesive_energy_eV_per_atom": 5.55, "band_gap_eV": 0.0, "states_at_fermi_level_per_eV_per_atom": 0.52, "unenhanced_sommerfeld_coefficient_mJ_per_K2_per_mol_of_atoms": 1.22, "density_g_per_cm3": 6.75, "volume_Å3_per_atom": 29.45, "magnetic_order": "none", "formation_energy_with_spin_orbit_eV_per_atom": -2.092, "band_gap_with_spin_orbit_eV": 0.0, "states_at_fermi_level_with_spin_orbit_per_eV_per_atom": 0.52, "dimensions_of_bonding": 3, "is_polar": false, "nearest_neighbours_Å": {"La–Se": 2.99, "La–Bi": 3.19}, "neighbours": {"La1": "5 Se (1 at 2.99, 2 at 3.04 and 2 at 3.09 Å) and 1 Bi at 3.19 Å", "La2": "5 Se at 3.02 to 3.10 Å and 1 Bi at 3.20 Å", "Bi": "6 La (2 at 3.19 and 4 at 3.20 Å) [octahedron]", "Se1": "6 La (2 at 2.99 and 4 at 3.08 Å)", "Se2": "6 La (4 at 3.09 and 2 at 3.10 Å)", "Se3": "6 La (2 at 3.02, 2 at 3.04 and 2 at 3.09 Å)"}, "lowest_mixture_of_other_formulas": [{"formula": "LaSe", "space_group": "Fm-3m", "share_of_atoms": 0.833, "formation_energy_eV_per_atom": -2.274, "structure_is_from": "the Materials Project"}, {"formula": "LaBi", "space_group": "Fm-3m", "share_of_atoms": 0.167, "formation_energy_eV_per_atom": -1.305, "structure_is_from": "the Materials Project"}], "energy_above_that_mixture_meV_per_atom": 19}, "notes_on_the_results": {"notes": ["Through its 5 Se, each La shares edges with 8 La, and corners with 9 La (La–Se–La 94 to 180°). That count leaves out Bi.", "The relaxed crystal is itself among the listed phases, one from Alexandria.", "No lower state came from starting with parallel or opposed spins."], "on_the_method": {"known_error": "On compounds with a large volume per atom in our tests, it missed measured formation enthalpies by 0.06 eV per atom and volumes by 1.7% on average. Its competing phases and elements may have used any of our builds. Put on one zero, their energies agreed within 0.13 meV per atom in nine of ten, but about one magnetic run in fifty ended in another state."}}, "run_times": {"relaxation_and_ground_state": ["The learned potential PET-MAD, first guess at the structure, which DFT may not use (12 atoms): 13 s on 4 vCPUs (AMD EPYC).", "r²SCAN+rVV10 single point (12 atoms, 3×3×3 k-mesh, spin-polarised): 22 s on 4 vCPUs (AMD EPYC).", "r²SCAN+rVV10 single point, 10 runs: from 9 s (12 atoms, 96 k-points, light settings) to 26 s (12 atoms, 96 k-points, spin-polarised, light settings) on 16 vCPUs (AMD EPYC), summing to 2.7 min.", "r²SCAN+rVV10 relaxation (12 atoms, 5×5×5 k-mesh, 5 steps): 22 s on 16 vCPUs (AMD EPYC).", "r²SCAN+rVV10 single point with band energies (12 atoms, 135 k-points, bands at 185 k-points): 27 s on 16 vCPUs (AMD EPYC).", "r²SCAN+rVV10 single point with density of states (12 atoms, 4×4×4 k-mesh, 8×8×8 k-mesh for the density of states): 14 s on 16 vCPUs (AMD EPYC).", "r²SCAN+rVV10+SOC single point with density of states (12 atoms, 4×4×4 k-mesh, 8×8×8 k-mesh for the density of states): 90 s on 16 vCPUs (AMD EPYC).", "Together these used 87 vCPU-minutes."]}}